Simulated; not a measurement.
{"material": "amorphous SiO₂/largely crystalline HfO₂ with an oxide layer of 50% Ce and 50% Gd, at 10.9×10¹⁴ cations/cm²", "family": "thinner and thicker dipole layers between amorphous silica and largely crystalline hafnia", "design": {"dopant": "Ce", "codopant": "Gd", "share": 50, "cations": 12}, "added_cations_1e14_per_cm2": {"Ce": 5.44, "Gd": 5.44}, "method": "Learned potentials made this structure. NEP89 quenched the two films, and PET-MAD relaxed them, and then, with every mass set to 25 u, melted the middle of the stack at 5000 K, held it at 3200 K for 4.5 ps, cooled it to 1400 K in 9 ps and then to 100 K, and relaxed it. r²SCAN in VASP at 420 eV (PAW, Γ point, dipole correction) then relaxed it for up to 12 steps, towards 0.12 eV/Å. Atoms tagged 0 stayed where the potentials put them, and those tagged 2 moved as one body. A threshold shift is the vacuum step of a blank, which is the same stack with a layer of HfO₂, less this stack's. The learned potential is poor for open 4f shells, so it melted Y in place of Gd, and only the DFT relaxation tells the two apart. There Gd is trivalent, with its 4f electrons held in the core, so their levels are left out of the gap. Our DFT code has no PAW file of Eu, Gd or Yb with 4f in the core, so VASP calculated these cells. The undoped ones are our DFT code's. The blank's layer has as many cations as this one. What HSE06 adds to the blank is taken from a blank with eight. No cell was tested for whether bonds still join the silica to the hafnia.", "check_against_measurements": "At this dose the method failed its check. With La, Al and Y, mean shifts from the blank were 0.37 V off, where predicting no shift gives 0.29, though the three came out in the measured order. From the stack with no layer, which wasn't the check's zero, they were 0.20 V off. The measured values were interpolated or scaled from other doses, and the other elements and quantities are unchecked at this one. No measured shift was compared for Ce. Measured with Gd alone, in other stacks: about −0.35 V from a cap of unknown dose, though +0.11 V without the gate's silicon overlayer (Caraveo-Frescas et al., Applied Physics Letters, 2012).", "limits": "There is no silicon channel, gate metal or fixed charge, and the layer was put at the interface by hand. The potentials have no explicit long-range electrostatics. PET-MAD's energies favour large dipoles more than r²SCAN's do, so it probably exaggerates differences between layers. The slab's free faces can set its gap. The melt's height is fixed by an assumed volume for each oxide, which the added thickness mostly repeats.", "note": "This is one small glass. Its step scatters from glass to glass by 0.6 to 1.2 V, depending on the layer, so only the mean of many is a prediction. A state's shares are of its weight inside VASP's PAW spheres, and another division would give other shares.", "zero_of_the_shifts": "The blank only adds HfO₂ to HfO₂, which should shift nothing, yet its vacuum step lies 0.41 ± 0.05 V from that of the stack with no layer, for an unknown cause. So the zero of these shifts is unsure by about that much, and those from the blank were mostly more negative than the measured ones.", "threshold_shift_of_all_cells_V": {"mean": -0.702, "standard_error": 0.07, "cells": 125, "mean_from_the_stack_with_no_layer": -0.285}, "r2SCAN": {"vacuum_step_hafnia_less_silica_eV": -1.847, "slab_gap_eV": 1.246, "highest_filled_state_shares": {"O": 0.97, "Si": 0.0, "Hf": 0.0, "Ce": 0.0, "Gd": 0.02}, "lowest_empty_state_shares": {"O": 0.01, "Si": 0.0, "Hf": 0.0, "Ce": 0.99, "Gd": 0.0}, "threshold_shift_V": 0.19, "largest_force_left_eV_per_angstrom": 0.206, "dopants": {"Ce": {"effective_coordination_number": 5.2, "oxygen_bond_angstrom": 2.241, "share_of_its_oxygens_on_Si": 0.39, "share_of_its_oxygens_on_Hf": 0.54}, "Gd": {"effective_coordination_number": 4.73, "oxygen_bond_angstrom": 2.249, "share_of_its_oxygens_on_Si": 0.69, "share_of_its_oxygens_on_Hf": 0.31}}, "Si_O_Si_bridges": 35, "oxygens_on_one_Si": 26, "O_O_bonds": 0}, "structure_from_the_learned_potentials": {"cell_angstrom": [10.5, 10.5, 31.0], "elements": "O O O O O O O O Si O Si O O O Si O Si O O Si O Si O O Si Si Si O O O Si O O O Si O Si O O O Si O O O O O O O O Si Si Si Si O Si O O O O Si O O Si O Si O Si O O O Si Si Hf O O Hf Hf O O O O Hf O O O O O Hf O Hf O O O O Hf O O Hf O Hf O Hf O O O O O O Hf O O O O Hf Hf Hf O Hf O O Hf O O O Hf O Hf O O O Hf Hf O O Hf O Hf O O O Hf O Hf O O Ce Gd Ce Ce O O O O Gd O Ce Gd O Gd Ce O O Gd O O O O O O Ce O Gd O O O O O", "tags": "001010101101101100101000000111100101010101101000101000101111001110101011212122221212212111121121211212122211222212112122112122122122112111121211111111111111111111111111111111111", "positions_angstrom": [[5.346, 7.885, 5.64], [6.791, 5.822, 6.041], [7.027, 10.364, 10.554], [0.037, 2.566, 6.856], [8.856, 4.602, 13.67], [3.437, 4.273, 8.275], [2.423, 1.525, 16.542], [1.665, 0.792, 5.888], [1.789, 8.323, 14.66], [6.559, 2.309, 9.94], [1.586, 2.216, 6.65], [7.503, 5.05, 10.224], [1.171, 5.283, 11.81], [2.336, 8.826, 7.386], [7.549, 1.084, 9.617], [1.762, 3.428, 10.074], [7.77, 0.373, 6.489], [4.191, 5.452, 6.016], [5.223, 4.03, 11.581], [1.474, 7.513, 7.863], [3.287, 8.692, 15.162], [8.383, 5.905, 6.31], [7.542, 0.557, 8.084], [5.347, 9.317, 7.836], [9.937, 8.491, 6.1], [5.214, 8.133, 8.951], [2.143, 9.734, 6.025], [1.3, 5.841, 20.091], [6.369, 5.946, 20.069], [6.419, 8.41, 12.096], [9.26, 1.904, 11.801], [5.153, 6.782, 8.036], [8.458, 3.424, 8.175], [5.395, 0.615, 14.431], [2.932, 2.97, 9.09], [5.281, 0.084, 18.02], [5.375, 6.476, 6.439], [10.257, 7.489, 17.689], [8.534, 5.994, 7.935], [4.905, 6.265, 16.862], [9.028, 3.075, 6.677], [5.835, 9.007, 16.076], [10.008, 4.726, 9.772], [8.937, 9.77, 6.19], [4.304, 8.211, 10.322], [9.098, 7.178, 5.563], [3.725, 9.862, 5.584], [1.899, 6.135, 7.083], [9.022, 1.427, 10.259], [8.52, 4.809, 9.046], [8.446, 5.848, 14.551], [2.922, 4.879, 6.844], [5.168, 9.394, 6.208], [10.449, 7.977, 7.555], [7.378, 8.81, 10.794], [0.84, 8.941, 5.321], [6.736, 8.015, 9.558], [10.434, 3.008, 11.838], [9.767, 0.764, 12.869], [4.366, 0.691, 13.158], [6.382, 10.398, 5.775], [2.355, 1.893, 8.036], [4.811, 8.404, 11.92], [4.051, 2.218, 9.899], [6.42, 9.496, 17.526], [8.192, 1.866, 5.981], [5.258, 2.608, 10.881], [2.261, 3.598, 6.052], [1.707, 7.303, 9.426], [8.988, 4.465, 5.826], [0.563, 4.165, 10.854], [3.847, 5.806, 17.99], [3.78, 2.459, 25.254], [9.166, 0.704, 21.774], [2.491, 4.212, 25.624], [5.369, 7.834, 20.319], [1.114, 4.211, 24.154], [10.492, 9.462, 23.857], [7.772, 5.954, 23.663], [7.766, 9.456, 23.663], [2.968, 1.165, 13.83], [3.776, 9.459, 25.255], [3.87, 6.662, 19.375], [5.245, 5.96, 23.856], [4.931, 7.709, 25.675], [6.589, 4.084, 21.873], [2.518, 9.46, 23.671], [5.51, 3.872, 19.955], [1.401, 7.741, 21.978], [0.026, 4.221, 20.304], [6.72, 2.182, 19.928], [7.736, 7.708, 25.615], [6.604, 0.769, 22.047], [2.32, 5.589, 17.492], [1.114, 7.712, 24.156], [9.057, 5.838, 19.79], [2.486, 0.71, 25.626], [2.733, 9.458, 21.551], [3.922, 7.624, 21.779], [3.782, 5.959, 25.252], [9.122, 4.239, 21.793], [6.365, 4.211, 24.149], [7.257, 2.374, 16.164], [10.177, 7.712, 25.679], [4.932, 4.21, 25.676], [2.488, 7.712, 25.627], [9.339, 2.481, 19.984], [1.401, 4.167, 22.014], [9.025, 9.459, 25.247], [2.522, 5.963, 23.67], [10.494, 2.462, 23.858], [5.241, 9.462, 23.859], [4.146, 2.257, 19.901], [9.027, 2.461, 25.247], [5.297, 0.604, 20.336], [0.089, 0.695, 20.244], [4.928, 0.711, 25.678], [2.793, 2.475, 21.52], [7.735, 0.712, 25.612], [10.175, 0.71, 25.676], [0.484, 5.743, 16.651], [6.602, 7.667, 22.013], [7.738, 4.213, 25.625], [7.822, 10.306, 17.41], [6.358, 0.711, 24.146], [7.769, 2.468, 23.664], [8.069, 9.45, 21.585], [10.497, 5.962, 23.863], [10.179, 4.209, 25.678], [1.384, 0.781, 21.956], [1.112, 0.711, 24.154], [9.026, 5.958, 25.25], [0.781, 9.546, 15.118], [6.629, 9.518, 20.241], [6.361, 7.711, 24.146], [3.912, 4.342, 21.307], [2.727, 5.987, 21.532], [10.306, 0.866, 18.197], [1.438, 2.553, 19.952], [2.52, 2.457, 23.672], [7.889, 5.918, 21.546], [5.242, 2.462, 23.858], [7.98, 2.414, 21.58], [7.08, 4.151, 18.351], [6.545, 8.037, 18.328], [8.607, 2.279, 17.764], [4.049, 0.091, 16.089], [7.736, 1.21, 14.522], [0.085, 7.731, 20.001], [1.337, 6.906, 15.294], [0.039, 4.165, 18.163], [1.483, 8.261, 13.036], [9.346, 9.528, 19.915], [2.272, 6.952, 11.405], [3.893, 0.706, 21.847], [9.75, 8.976, 13.156], [2.163, 3.212, 17.875], [4.207, 7.161, 12.738], [9.829, 9.684, 16.802], [1.104, 2.018, 14.771], [1.153, 3.856, 15.758], [9.084, 7.636, 21.673], [7.164, 4.626, 12.241], [1.414, 9.585, 19.993], [4.115, 9.745, 12.448], [4.208, 4.254, 18.378], [5.153, 1.533, 12.078], [9.719, 1.522, 15.743], [8.889, 8.547, 11.213], [7.554, 6.062, 17.996], [8.505, 9.758, 14.774], [5.107, 7.288, 14.978], [6.829, 6.054, 14.322], [7.874, 2.42, 12.493], [4.112, 9.442, 20.053], [9.19, 7.217, 14.082], [8.892, 5.628, 16.137]]}, "structure_after_r2SCAN": {"cell_angstrom": [10.5, 10.5, 31.0], "elements": "O O O O O O O O Si O Si O O O Si O Si O O Si O Si O O Si Si Si O O O Si O O O Si O Si O O O Si O O O O O O O O Si Si Si Si O Si O O O O Si O O Si O Si O Si O O O Si Si Hf O O Hf Hf O O O O Hf O O O O O Hf O Hf O O O O Hf O O Hf O Hf O Hf O O O O O O Hf O O O O Hf Hf Hf O Hf O O Hf O O O Hf O Hf O O O Hf Hf O O Hf O Hf O O O Hf O Hf O O Ce Gd Ce Ce O O O O Gd O Ce Gd O Gd Ce O O Gd O O O O O O Ce O Gd O O O O O", "tags": "001010101101101100101000000111100101010101101000101000101111001110101011212122221212212111121121211212122211222212112122112122122122112111121211111111111111111111111111111111111", "positions_angstrom": [[5.346, 7.885, 5.64], [6.791, 5.822, 6.041], [7.151, 10.342, 10.576], [0.037, 2.566, 6.856], [8.852, 4.707, 13.576], [3.437, 4.273, 8.275], [2.26, 1.552, 16.359], [1.665, 0.792, 5.888], [1.688, 8.312, 14.682], [6.55, 2.266, 9.933], [1.586, 2.216, 6.65], [7.433, 5.068, 10.163], [1.146, 5.24, 11.86], [2.336, 8.826, 7.386], [7.578, 1.077, 9.605], [1.764, 3.422, 10.088], [7.77, 0.373, 6.489], [4.191, 5.452, 6.016], [5.17, 3.929, 11.62], [1.474, 7.513, 7.863], [3.182, 8.732, 15.143], [8.383, 5.905, 6.31], [7.542, 0.557, 8.084], [5.347, 9.317, 7.836], [9.937, 8.491, 6.1], [5.214, 8.133, 8.951], [2.143, 9.734, 6.025], [1.104, 5.76, 20.026], [6.189, 5.892, 19.958], [6.379, 8.441, 12.104], [9.225, 1.919, 11.793], [5.153, 6.782, 8.036], [8.458, 3.424, 8.175], [5.175, 0.704, 14.434], [2.932, 2.97, 9.09], [5.164, 0.043, 18.031], [5.375, 6.476, 6.439], [10.037, 7.39, 17.628], [8.534, 5.994, 7.935], [4.713, 6.302, 16.818], [9.028, 3.075, 6.677], [5.771, 9.073, 16.025], [9.959, 4.672, 9.851], [8.937, 9.77, 6.19], [4.297, 8.239, 10.312], [9.098, 7.178, 5.563], [3.725, 9.862, 5.584], [1.899, 6.135, 7.083], [9.039, 1.485, 10.237], [8.52, 4.809, 9.046], [8.4, 5.835, 14.595], [2.922, 4.879, 6.844], [5.168, 9.394, 6.208], [10.449, 7.977, 7.555], [7.377, 8.767, 10.807], [0.84, 8.941, 5.321], [6.731, 8.001, 9.565], [10.47, 2.946, 11.895], [9.642, 0.733, 12.846], [4.224, 0.702, 13.097], [6.382, 10.398, 5.775], [2.355, 1.893, 8.036], [4.77, 8.404, 11.907], [4.036, 2.185, 9.893], [6.337, 9.508, 17.499], [8.192, 1.866, 5.981], [5.251, 2.53, 10.874], [2.261, 3.598, 6.052], [1.689, 7.296, 9.426], [8.988, 4.465, 5.826], [0.559, 4.122, 10.89], [3.687, 5.755, 17.93], [3.581, 2.38, 25.143], [8.967, 0.646, 21.671], [2.292, 4.133, 25.513], [5.161, 7.764, 20.27], [0.915, 4.132, 24.043], [10.293, 9.382, 23.746], [7.573, 5.875, 23.552], [7.567, 9.377, 23.552], [2.777, 1.261, 13.568], [3.577, 9.38, 25.144], [3.69, 6.586, 19.328], [5.046, 5.881, 23.745], [4.732, 7.63, 25.564], [6.391, 4.033, 21.774], [2.319, 9.38, 23.56], [5.318, 3.806, 19.883], [1.209, 7.668, 21.876], [-0.165, 4.142, 20.246], [6.486, 2.132, 19.883], [7.537, 7.629, 25.504], [6.414, 0.692, 21.952], [2.153, 5.498, 17.478], [0.914, 7.633, 24.045], [8.879, 5.767, 19.732], [2.286, 0.63, 25.514], [2.535, 9.391, 21.456], [3.724, 7.551, 21.702], [3.583, 5.88, 25.141], [8.917, 4.162, 21.704], [6.166, 4.131, 24.038], [7.076, 2.365, 16.058], [9.978, 7.633, 25.568], [4.733, 4.13, 25.565], [2.289, 7.633, 25.516], [9.137, 2.414, 19.888], [1.203, 4.088, 21.925], [8.826, 9.38, 25.136], [2.323, 5.884, 23.559], [10.295, 2.382, 23.747], [5.042, 9.382, 23.748], [3.923, 2.198, 19.791], [8.828, 2.381, 25.136], [5.099, 0.544, 20.257], [-0.097, 0.632, 20.161], [4.729, 0.631, 25.567], [2.597, 2.402, 21.436], [7.536, 0.633, 25.501], [9.976, 0.631, 25.565], [0.361, 5.697, 16.594], [6.398, 7.573, 21.921], [7.539, 4.133, 25.514], [7.697, 10.389, 17.406], [6.159, 0.632, 24.035], [7.57, 2.389, 23.552], [7.876, 9.4, 21.487], [10.298, 5.883, 23.752], [9.98, 4.129, 25.567], [1.181, 0.7, 21.86], [0.912, 0.632, 24.043], [8.827, 5.879, 25.138], [0.666, 9.527, 15.127], [6.415, 9.44, 20.178], [6.162, 7.632, 24.035], [3.705, 4.267, 21.208], [2.533, 5.915, 21.451], [10.237, 0.85, 18.101], [1.229, 2.479, 19.903], [2.321, 2.378, 23.561], [7.689, 5.846, 21.459], [5.043, 2.382, 23.747], [7.78, 2.343, 21.484], [6.98, 4.073, 18.306], [6.505, 8.018, 18.228], [8.534, 2.318, 17.624], [3.918, 0.1, 16.12], [7.552, 1.219, 14.428], [-0.109, 7.657, 19.94], [1.318, 6.89, 15.345], [-0.127, 4.096, 18.11], [1.364, 8.232, 13.068], [9.156, 9.48, 19.809], [2.22, 6.942, 11.421], [3.686, 0.642, 21.741], [9.659, 8.954, 13.202], [2.014, 3.132, 17.843], [4.202, 7.123, 12.704], [9.677, 9.607, 16.813], [0.955, 2.068, 14.624], [0.961, 3.867, 15.681], [8.864, 7.578, 21.569], [7.08, 4.733, 12.195], [1.223, 9.523, 19.9], [4.028, 9.695, 12.496], [4.113, 4.209, 18.265], [5.177, 1.398, 12.028], [9.544, 1.592, 15.631], [8.849, 8.382, 11.287], [7.435, 6.005, 17.957], [8.367, 9.786, 14.742], [5.027, 7.321, 14.937], [6.79, 6.07, 14.392], [7.844, 2.493, 12.456], [3.918, 9.363, 19.978], [9.182, 7.253, 14.389], [8.772, 5.397, 16.16]]}, "run_times": ["melt and quench of 2 cells with the learned potential PET-MAD, 64 runs (177 atoms): 2,506 to 5,642 s each on 4 vCPUs (AMD EPYC, Intel Xeon).", "r²SCAN relaxation in VASP, 128 runs (177 atoms): 2,319 to 20,330 s each on 16 vCPUs (AMD EPYC, Intel Xeon).", "HSE06 single point in VASP, 4 runs (177 atoms): 1,984 to 5,320 s each on 16 vCPUs (AMD EPYC)."]}